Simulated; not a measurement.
{"formula": "Pm2Be2GeO7", "space_group": "P-42_1m", "property": "relaxed structure and formation energy", "method": {"name": "r²SCAN", "program": "our DFT code", "known_error": "On compounds of trivalent lanthanides with 4f in the core in our tests, it missed measured volumes by 1.5% and five formation enthalpies by 0.1 eV per atom on average. Its competing phases and elements may have used any of our builds. Put on one zero, their energies agreed within 0.13 meV per atom in nine of ten, but about one magnetic run in fifty ended in another state."}, "notes": ["A learned potential took the relaxation's first steps, and DFT finished it. No distortion of lower symmetry was looked for, except any that an order of spins or orbitals brings, so the crystal may be unstable against one.", "The hull is built from a list of measured and predicted phases of these elements, in the same method. Most of those were relaxed by a learned potential and then loosely by DFT, which in a few left the potential's cell as it was.", "The density takes Pm's mass number as 145.", "A label such as O1 counts that element's sites, in the structure's order.", "The formation energy is relative to double hcp Pm, hcp Be, diamond Ge and O₂ molecules.", "Our list of phases has no other structure of this formula, so none was compared.", "Pm is calculated as trivalent, with its 4f electrons held in the core, so their moment and levels are left out. Its PAW file is pslibrary's, regenerated with an added f projector that was set by agreement with VASP.", "Holding 4f in the core leaves false steps in formation energy from one lanthanide to the next. In our tests against measurement, and relative to La₂O₃, the sesquioxides in plain r²SCAN are bound too weakly by 0.4 eV for each Pr, 0.25 for Nd and 0.1 for Sm, and too strongly by up to 0.1 for Tb to Er and 0.2 for Tm. Gd's and Lu's, with 4f in the valence, are 0.15 and 0.2 too weak on that scale. The steps are smaller in alloys. The energy above the hull mostly cancels these steps. A frozen 4f shell overstates the lanthanides' contraction. In our r²SCAN tests against measured cells, insulators' volumes were typically 2% too large with Pr or Nd and 1 to 2% too small with Dy to Tm, against 0.5% too large with Y, La or Lu.", "Promethium has no stable isotope, so this crystal is radioactive.", "The gap in r²SCAN is usually too narrow, but the 4f levels that are left out, above all Pr's and Tb's, can really lie inside a wide gap, and make the real one narrower still."], "structure": {"cell": {"a": 7.54, "c": 4.871}, "sites": [["Pm", "4e", 0.1591, 0.6591, 0.4956], ["Be", "4e", 0.3662, 0.8662, 0.0421], ["Ge", "2a", 0, 0, 0], ["O", "2c", 0, 0.5, 0.8266], ["O", "4e", 0.3581, 0.8581, 0.7186], ["O", "8f", 0.0783, 0.1727, 0.7934]], "relaxed_in": "r²SCAN", "before_relaxation": {"source": "a guess, made by putting other elements into another crystal's structure, and relaxing or resizing it with learned potentials", "space_group": "P-42_1m", "cell": {"a": 7.541, "c": 4.88}, "sites": [["Pm", "4e", 0.1591, 0.6591, 0.4957], ["Be", "4e", 0.3661, 0.8661, 0.043], ["Ge", "2a", 0, 0, 0], ["O", "2c", 0, 0.5, 0.8231], ["O", "4e", 0.3583, 0.8583, 0.7184], ["O", "8f", 0.079, 0.1728, 0.7916]]}}, "values": {"formation_energy_eV_per_atom": -3.094, "energy_above_hull_meV_per_atom": 0, "band_gap_eV": 5.22, "gap_is_direct": true, "least_direct_gap_eV": 5.22, "density_g_per_cm3": 5.91, "volume_Å3_per_atom": 11.54, "magnetic_order_without_4f_moments": "none", "dimensions_of_bonding": 3, "is_polar": false, "nearest_neighbours_Å": {"Be–O": 1.56, "Ge–O": 1.75, "Pm–O": 2.34}, "neighbours": {"Pm": "8 O at 2.34 to 2.63 Å", "Be": "4 O (1 at 1.56, 1 at 1.58 and 2 at 1.72 Å) [BeO₄ tetrahedron, angles 101 to 117°]", "Ge": "4 O at 1.75 Å [GeO₄ tetrahedron]", "O1": "2 Be at 1.56 Å (132° apart) and 2 Pm at 2.34 Å", "O2": "1 Be at 1.58 Å and 3 Pm (1 at 2.38 and 2 at 2.50 Å)", "O3": "1 Be at 1.72 Å, 1 Ge at 1.75 Å and 2 Pm at 2.43 and 2.63 Å"}, "shortest_distances_of_other_pairs_Å": {"Be–Be": 2.85, "Be–Ge": 2.95, "Pm–Be": 3.12, "Pm–Pm": 3.39, "Pm–Ge": 3.72}, "lowest_mixture_of_other_formulas": [{"formula": "Pm2GeO5", "space_group": "P2_1/c", "share_of_atoms": 0.667, "formation_energy_eV_per_atom": -3.1, "structure_is_by_analogy": true}, {"formula": "BeO", "space_group": "P6_3mc", "share_of_atoms": 0.333, "formation_energy_eV_per_atom": -2.978, "structure_is_from": "the Materials Project"}], "energy_above_that_mixture_meV_per_atom": -35}, "notes_on_the_results": {"notes": ["Through its 8 O, Pm shares a face with 1 Pm, edges with 4 Pm and 3 Be, and corners with 3 Be and 4 Ge. Through its 4 O, Be shares edges with 3 Pm, and corners with 3 Pm, 1 Be (Be–O–Be 132°) and 2 Ge. Through its 4 O, Ge shares corners with 8 Pm and 4 Be.", "The relaxed crystal is itself among the listed phases, one built by analogy with a form of Sm₂Be₂GeO₇.", "No moments survive from a start with parallel spins.", "The band gap is direct, at Γ."]}, "run_times": {"relaxation_and_ground_state": ["The learned potential PET-OMat, first guess at the structure, which DFT may not use (24 atoms): 7 s on 4 vCPUs (Intel Xeon).", "Our DFT code, r²SCAN single point, 2 runs (24 atoms): 24 s (45 k-points, spin-polarised) and 43 s (144 k-points) on 4 vCPUs (Intel Xeon).", "Our DFT code, r²SCAN relaxation (24 atoms, 45 k-points, 6 steps): 35 s on 4 vCPUs (Intel Xeon).", "Our DFT code, r²SCAN single point with band energies (24 atoms, 45 k-points, bands at 43 k-points): 23 s on 16 vCPUs (Intel Xeon).", "Our DFT code, r²SCAN single point with band energies (24 atoms, 45 k-points, bands at 13 k-points): 28 s on 4 vCPUs (Intel Xeon).", "Together these used 15 vCPU-minutes."]}}